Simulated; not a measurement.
{"formula": "La2PdTe", "space_group": "Cmcm", "property": "electric field gradients and quadrupole couplings", "method": {"name": "r²SCAN+rVV10", "program": "our DFT code", "known_error": "In our tests on 74 crystals, 83 quadrupole couplings of various elements lay typically 10% from the measured ones, and within 25% four times in five, though small ones can be far off."}, "notes": ["The gradients are for atoms at rest. Vzz is the tensor's principal value of largest size. A coupling is the size of eQVzz/h, for the isotope's tabulated quadrupole moment Q (Stone, IAEA, INDC(NDS)-0833, 2021). A site's number counts its element's sites in the structure's order.", "Spin–orbit coupling is left out, which can move the gradients at and beside Te. In our tests it moved some heavy elements' by next to nothing, and Bi's in Bi₂Se₃ by over half.", "The gradient at Pd is what is left of large parts that cancel. In our repeats of gradients over 0.3 × 10²¹ V/m² that passed our other checks, our DFT code's and VASP's sizes differed by over a quarter at 3 of 36 sites of Pd and 12 of 55 of Pt."], "caution": "Some of these results are doubtful; see the notes after them.", "values": {"sites": {"La1": {"Vzz_1e21_V_per_m2": -5.44, "asymmetry": 0.49, "Vzz_axis": "along a", "isotope": "139La", "quadrupole_coupling_size_MHz": 27.1, "highest_NQR_line_MHz": 5.66}, "La2": {"Vzz_1e21_V_per_m2": 1.39, "asymmetry": 0.47, "Vzz_axis": "along b (along its bonds to Pd and Te)", "isotope": "139La", "quadrupole_coupling_size_MHz": 6.94, "highest_NQR_line_MHz": 1.45}, "Pd": {"Vzz_1e21_V_per_m2": -6.53, "asymmetry": 0.42, "isotope": "105Pd", "quadrupole_coupling_size_MHz": 104, "highest_NQR_line_MHz": 30.3}, "Te": {"Vzz_1e21_V_per_m2": -2.25, "asymmetry": 0.99}}}, "structure": {"cell": {"a": 4.209, "b": 23.673, "c": 4.765}, "sites": [["La", "4c", 0, 0.0551, 0.25], ["La", "4c", 0, 0.3289, 0.25], ["Pd", "4c", 0, 0.46, 0.25], ["Te", "4c", 0, 0.1908, 0.25]], "relaxed_in": "r²SCAN+rVV10", "starting_structure": "a calculated one from the Alexandria database"}, "ground_state": {"method": "r²SCAN+rVV10", "program": "our DFT code", "energy_above_hull_meV_per_atom": 85, "magnetic_order": "none"}, "notes_on_the_results": {"notes": ["At Pd and Te, a coarser mesh of k-points may change the gradient by up to a quarter, or by 0.04 × 10²¹ V/m² where it is small.", "Where the asymmetry is near 1, Vzz's sign and axis say little."]}, "run_times": {"this_property": ["Our DFT code, r²SCAN+rVV10 single point with electric field gradients, 2 runs (8 atoms): 19 s (800 k-points) and 34 s (1,760 k-points) on 16 vCPUs."]}}